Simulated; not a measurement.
{"formula": "K4Y3ScS8", "space_group": "R-3m", "property": "refractive index and optical absorption", "method": {"name": "r²SCAN+rVV10 by independent particles, moved to HSE06's gap, without excitons, local fields, phonons or spin–orbit coupling", "program": "dft", "known_error": "In our tests on 54 crystals with direct gaps over 1.2 eV, it missed the refractive index measured below the gap by 3% on average, while Abbe numbers were about a quarter too high, and absorption near the edge was often only half the measured."}, "notes": ["The onsets share the error of HSE06's gap. In our tests on 150 semiconductors to which it gave 1 to 4 eV, HSE06 missed the measured gap by 0.3 eV on average, and was up to about 1 eV too narrow in ionic ones.", "The remaining notes are on the crystal's structure and ground state.", "The gap in r²SCAN+rVV10 is typically 20 to 30% too narrow, by our tests."], "values": {"refractive_index_at_long_wavelengths": 2.17, "electronic_permittivity": 4.73, "refractive_index_at_589_nm": 2.28, "refractive_index_at_589_nm_by_polarisation": {"across c": 2.33, "along c": 2.19}, "birefringence_at_long_wavelengths": 0.105, "birefringence_at_589_nm": 0.135, "abbe_number": 14, "onset_of_direct_absorption_at_1_per_μm_eV": 3.69, "onset_above_band_gap_eV": 0.6, "onset_of_direct_absorption_at_10_per_μm_eV": 3.91, "direct_absorption_at_589_nm_per_μm": 0, "efficiency_of_an_ideal_solar_cell_0.5_μm_thick_by_direct_absorption_percent": 0.9}, "structure": {"cell": {"a": 7.947, "c": 21.774}, "sites": [["K", "3a", 0, 0, 0], ["K", "9e", 0.5, 0, 0], ["Y", "9d", 0.5, 0, 0.5], ["Sc", "3b", 0, 0, 0.5], ["S", "6c", 0, 0, 0.2353], ["S", "18h", 0.1612, 0.8388, 0.5668]], "relaxed_in": "r²SCAN+rVV10", "starting_structure": "a calculated one from the Alexandria database"}, "ground_state": {"method": "r²SCAN+rVV10", "program": "dft", "energy_above_hull_meV_per_atom": 9, "magnetic_order": "none"}, "notes_on_the_results": {"notes": ["Every transition is moved up by 0.66 eV, which makes the least direct gap 3.09 eV, as in HSE06. That is also its band gap. The calculated cell is nearly 4 copies of a smaller one, whose bands it folds together, so the least direct gap here may be an indirect gap of that smaller cell.", "The transition across r²SCAN+rVV10's least direct gap, at Γ in this cell's folded zone, is forbidden or nearly so: its Kane energy 2|p|²/m is under 0.01 eV. The first transition at that point whose mean Kane energy is 1 eV or more lies 0.76 eV higher.", "Direct absorption that is under 1 per μm, but can still matter in a thick piece, begins at the least direct gap of 3.09 eV.", "Some polarisation reaches 1 per μm at 3.64 eV, and at 3.85 eV all of them do, a spread of 0.22 eV. By axis, it is first reached at 3.64 eV across c and 3.85 eV along c.", "Up to 10 eV, the mean ε₂, smoothed by 0.1 eV, has peaks of 6.9 at 4.4 eV, 5.3 at 6.0 eV and 7.1 at 7.3 eV.", "Sunlight (AM1.5G) offers 1.4 mA/cm² above the band gap of 3.09 eV, of which a film 500 nm thick on a mirror, with no reflection at its front, absorbs 0.4. With only the radiative loss of a perfect absorber with that gap, a film's efficiency would be 0.9%."]}, "run_times": {"this_property": ["HSE06 single point with band energies (16 atoms, 3×3×3 k-mesh, bands at 3 k-points): 33 s on 16 vCPUs (Intel Xeon).", "r²SCAN+rVV10 single point with independent-particle optics (16 atoms, 50 k-points, 157 bands, k·p interpolation between the k-points): 50 s on 4 vCPUs (AMD EPYC).", "r²SCAN+rVV10 single point with independent-particle optics (16 atoms, 50 k-points, 1 k-point for the optics, 48 empty bands): 22 s on 4 vCPUs (AMD EPYC).", "Together these used 14 vCPU-minutes."]}}